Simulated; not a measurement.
{"formula": "V6W5Mo", "space_group": "Immm", "property": "orbital make-up of the electronic states", "method": {"name": "r²SCAN, with Löwdin's projections of the states", "program": "our DFT code", "known_error": "In our tests on 61 crystals, our DFT code and VASP agreed within 0.05 eV on a centre and 1 point on a share nine times in ten, but another choice of orbitals often changes a share by 10 to 60% of itself, and typically moves a centre by 0.1 eV, or by 0.3 for an early metal's d and 0.7 for a metal's p."}, "notes": ["Our DFT code projects the states on free atoms' orbitals, made orthogonal by Löwdin's method, and our own script averages over energy, so counts and shares are approximate.", "A shell's centre is the mean energy of the middle 80% of its filled states, over all its element's atoms, and its marks are the means around their 10% and 90% points. Its count includes its share of the bonds, so a formally empty shell has one too.", "Energies are from the Fermi level, and states are counted down to −17 eV. A shell may have gaps between its marks, so its centre is a mean and needn't be a level. Weight in a distant band can pull a mark far out, and the centre too.", "Densities of states are of both spins, and are converged to about 5%, except beside narrow peaks and in dips. Those at the Fermi level are averaged over about 0.1 eV, so beside a steep edge they take in its tail.", "The rest of the states lies in shells that aren't named, such as most elements' outer s, or in no orbital, as between the atoms. Most metals' empty p shells aren't projected on, so their neighbours' counts and shares take in part of that weight.", "These states are calculated without spin–orbit coupling, which would split W 5d."], "values": {"filled_shells": {"V 3d": {"electrons_per_atom": 3.9, "centre_eV": -1.6, "lower_mark_eV": -3.7, "upper_mark_eV": -0.3}, "W 5d": {"electrons_per_atom": 5.1, "centre_eV": -2.18, "lower_mark_eV": -4.0, "upper_mark_eV": -0.5}, "Mo 4d": {"electrons_per_atom": 5.4, "centre_eV": -2.13, "lower_mark_eV": -4.0, "upper_mark_eV": -0.6}}, "states_at_the_fermi_level_per_eV_per_atom": 0.8, "mean_states_per_eV_per_atom_in_ranges_from_the_fermi_level": {"−1.5 to 0 eV": 1.4, "−0.3 to 0 eV": 1.1, "0 to 0.3 eV": 0.55, "0 to 1.5 eV": 0.49}, "shares_at_the_fermi_level_percent": {"V 3d": 48, "W 5d": 31, "Mo 4d": 6, "the rest": 16}, "states_at_the_fermi_level_per_eV_per_atom_of_its_element": {"V 3d": 0.77, "W 5d": 0.59, "Mo 4d": 0.54}}, "structure": {"cell": {"a": 4.337, "b": 6.123, "c": 13.004}, "sites": [["V", "4g", 0, 0.2512, 0], ["V", "8l", 0, 0.2494, 0.3337], ["W", "2b", 0, 0.5, 0.5], ["W", "4i", 0, 0, 0.1664], ["W", "4j", 0.5, 0, 0.3324], ["Mo", "2c", 0.5, 0.5, 0]], "relaxed_in": "r²SCAN", "starting_structure": "a calculated one from the Alexandria database"}, "ground_state": {"method": "r²SCAN", "program": "our DFT code", "energy_above_hull_meV_per_atom": 5, "magnetic_order": "none"}, "notes_on_the_results": {"notes": ["Within 1.5 eV of the Fermi level the density of states, per eV and atom and averaged over about 0.1 eV, is highest (1.81) at −0.55 eV. It stays above half of that from −2.28 to −0.03 eV, which reaches beyond those 1.5 eV. Within 1.5 eV of the Fermi level it is lowest (0.39) at +0.65 eV."]}, "run_times": {"this_property": ["Our DFT code, r²SCAN single point with density of states (12 atoms, 9×9×9 k-mesh, 16×16×16 k-mesh for the density of states): 63 s on 16 vCPUs (AMD EPYC)."]}}